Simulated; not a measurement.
{"formula": "Pb2O(CO3)", "space_group": "P2_12_12_1", "property": "vacancy", "of": {"defect": "O vacancy", "site": ["O", "4a", 0.0429, 0.8172, 0.0683], "charge": 0}, "method": {"name": "r²SCAN supercell, relaxed in a fixed cell", "program": "dft", "known_error": "In 25 pure metals the vacancy's energy was 0.3 eV from the measured one on average and up to 1.1 eV off, and O's in twelve oxides 0.8 eV and up to 1.9; no alloy or metallic compound was checked, and of magnetic compounds only two oxides, whose O vacancies were 0.3 and 0.9 eV too high."}, "notes": ["It is in a supercell of 84 atoms that repeats every 10.6 Å.", "In the compound the chemical potential of O is at most its element's, and wherever it is lower, the vacancy costs less by as much.", "Only the neutral defect was calculated, though in a crystal with a gap a charged one may cost less.", "An element's sites are numbered in the order in which the structure lists them.", "The values leave out spin–orbit coupling.", "The remaining notes are on the crystal's structure and ground state.", "The gap in r²SCAN is typically 20 to 30% too narrow, by our tests.", "With spin–orbit coupling a gap in r²SCAN is usually too narrow, so it needn't be nearer the real one than the gap without."], "structure": {"cell": {"a": 5.154, "b": 9.412, "c": 9.29}, "sites": [["Pb", "4a", 0.0116, 0.0479, 0.0745], ["Pb", "4a", 0.0454, 0.2393, 0.6536], ["C", "4a", 0.0093, 0.5037, 0.1069], ["O", "4a", 0.0159, 0.4933, 0.9676], ["O", "4a", 0.0429, 0.8172, 0.0683], ["O", "4a", 0.2072, 0.9997, 0.3264], ["O", "4a", 0.2237, 0.517, 0.1768]], "relaxed_in": "r²SCAN", "starting_structure": "a measured one from the Crystallography Open Database"}, "values": {"formation_energy_with_its_atom_put_in_its_element_eV": 3.68, "the_same_with_no_atom_moved_eV": 3.94, "element_as": "O₂ molecules", "change_of_net_moment_muB": 0.0}, "ground_state": {"method": "r²SCAN", "program": "dft", "energy_above_hull_meV_per_atom": 0, "magnetic_order": "none"}, "notes_on_the_results": {"notes": ["Of the sites that DFT relaxed, the cheapest is O2.", "Relaxing moves the nearest atoms: 3 Pb by between 0.22 Å inwards and 0.55 Å outwards. The distances that shorten by 0.4 Å or more, to under 3.6 Å, are 1 Pb–Pb from 3.61 to 3.19 Å, 1 O–Pb from 3.18 to 2.47 Å, 1 O–Pb from 3.02 to 2.61 Å and 1 C–Pb from 3.77 to 3.33 Å.", "The crystal's gap in r²SCAN is 3.88 eV, and the vacancy leaves 2.0 electrons in it, about 1.9 eV above the valence band.", "A learned potential (PET-OMat) gave DFT its first guesses, and found no other low minimum by pushing the atoms around this vacancy. From the undistorted crystal, DFT reached the same energy. Also relaxed: O4, 0.64 eV higher (its largest move is Pb's 0.45 Å, its shortest new contact is C–Pb at 2.58 Å and its highest filled level lies about 0.9 eV above the valence band). Further sites were relaxed only with that potential, which puts O1 and O3 higher, though it can misrank them."]}, "run_times": {"this_property": ["The learned potential PET-OMat, relaxations of a supercell with a vacancy (83 atoms, 4 defect positions): 4.6 min on 16 vCPUs (AMD EPYC).", "r²SCAN relaxation in a fixed cell, 5 runs (8 k-points): from 62 s (84 atoms, 8 steps) to 2.2 min (83 atoms, 11 steps) on 16 vCPUs (Intel Xeon), summing to 7.4 min.", "r²SCAN single point, 11 runs (83 atoms): from 27 s to 90 s (both of those: 8 k-points, spin-polarised) on 16 vCPUs, summing to 10 min.", "r²SCAN single point, 2 runs (28 atoms): 46 s (24 k-points) and 62 s (36 k-points) on 4 vCPUs (Intel Xeon).", "Together these used 6.1 vCPU-hours.", "Its runs, timed or not, include those on the perfect crystal, but not any shared ones behind its element's energy."]}}